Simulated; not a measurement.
{"formula": "Ba5Au2Sn", "space_group": "I4/mcm", "property": "Bader charges", "method": {"name": "r²SCAN, with Bader's analysis of the density", "program": "our DFT code", "known_error": "In our tests on over 100 crystals, our DFT code's and VASP's mean charges of an element differed by 0.01 e in the median, and by about 0.3 e at most, in perchlorates, where our DFT code's match a calculation with all the electrons."}, "notes": ["A Bader charge is not an oxidation state: in a salt it's usually smaller, and in an alloy it also counts how the atoms share the space.", "Our own script averages the atoms' charges, and gives any maximum of the density on a bond between two like atoms of a non-metal or metalloid to those atoms.", "Electrons between the atoms, as in an electride, count as an atom's unless the density has a maximum there.", "The values leave out spin–orbit coupling."], "caution": "The crystal's structure or ground state is in some doubt; see the notes after the results.", "structure": {"cell": {"a": 8.943, "c": 15.824}, "sites": [["Ba", "4c", 0, 0, 0], ["Ba", "16l", 0.1698, 0.6698, 0.1411], ["Au", "8h", 0.3782, 0.8782, 0], ["Sn", "4a", 0, 0, 0.25]], "relaxed_in": "r²SCAN", "starting_structure": "a calculated one from the Alexandria database"}, "values": {"mean_charges_e": {"Ba": 1.04, "Au": -1.46, "Sn": -2.2}, "mean_basin_volumes_Å3": {"Ba": 34.3, "Au": 40.6, "Sn": 61.7}, "electrons_outside_the_atoms_per_formula_unit": 0.07}, "ground_state": {"method": "r²SCAN", "program": "our DFT code", "energy_above_hull_meV_per_atom": 27, "magnetic_order": "ferromagnetic", "kind_of_order_is_decided_in_this_method": false}, "notes_on_the_results": {"notes": ["The density has maxima away from the nuclei, whose 0.07 electrons per formula unit belong to no atom.", "The remaining notes are on the crystal's structure and ground state.", "The magnetic order is undecided, since no order with opposed spins was tried. DFT often gives a metal weak moments that the real one lacks, so this one's may not be real."]}, "run_times": {"this_property": ["Our DFT code, r²SCAN single point with Bader charges (16 atoms, 144 k-points, spin-polarised): 67 s on 16 vCPUs (AMD EPYC)."]}}